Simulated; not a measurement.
{"formula": "CoFeBrCl4", "space_group": "C2/m", "property": "altermagnetism and spin splitting", "method": {"name": "r²SCAN+U+rVV10 (U = 2.3 eV on Co and 2.5 eV on Fe)", "program": "dft", "known_error": "Its classing of a given order agreed with a second analysis for all 137 antiferromagnets in our tests, so it is as sure as the calculated order and structure."}, "notes": ["The remaining notes are on the crystal's structure and ground state.", "In our tests on five chlorides and bromides, the gap in r²SCAN with a U was up to 1.5 eV too narrow.", "r²SCAN+U+rVV10 can choose the wrong magnetic order, or give one to a crystal that really has none."], "caution": "The crystal's structure or ground state is in some doubt; see the notes after the results.", "structure": {"cell": {"a": 11.778, "b": 7.321, "c": 10.967, "beta": 122.14}, "sites": [["Co", "4i", 0.0825, 0, 0.1948], ["Fe", "4i", 0.3583, 0, 0.6264], ["Br", "4i", 0.161, 0, 0.0328], ["Cl", "4i", 0.1832, 0, 0.6386], ["Cl", "4i", 0.3104, 0, 0.3993], ["Cl", "8j", 0.0085, 0.2587, 0.266]], "relaxed_in": "r²SCAN+U+rVV10 (U = 2.3 eV on Co and 2.5 eV on Fe)", "starting_structure": "a calculated one from the Alexandria database"}, "values": {"is_altermagnet": false, "largest_spin_moment_within_a_sphere_μB": 3.82}, "ground_state": {"method": "r²SCAN+U+rVV10", "program": "dft", "energy_above_hull_meV_per_atom": 109, "magnetic_order": "antiferromagnetic"}, "notes_on_the_results": {"notes": ["In the calculated order, spins are parallel out to 3.63 Å, and opposed in all of the Co–Fe pairs at 4.03 Å and in all at 4.07 Å. The real crystal's pattern can be another.", "It isn't an altermagnet, since a translation takes one spin's atoms to the other's, which makes the two spins' bands the same at every k-point. None of the orders that were searched is one.", "The remaining notes are on the crystal's structure and ground state.", "Started from a learned potential's guess instead, DFT relaxes the crystal into another form, with space group C2/m and 26.91 Å³ per atom, which is 20 meV per atom lower, and which the energy above the hull doesn't count."]}}